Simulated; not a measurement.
{"formula": "Ti2GaAl2", "space_group": "P4/m", "property": "optical response and colour of a metal", "method": {"name": "r²SCAN", "program": "dft", "known_error": "In our tests on 21 metals, its reflectance near 633 nm missed the measured one by 4 percentage points in the median, but by 19 to 28 in copper, TiN and AuAl₂, and in an earlier test by 38 in VN."}, "notes": ["The spectrum is that of independent particles, without local fields or spin–orbit coupling. The free electrons' damping isn't calculated, but taken as 0.1 eV. The transitions between bands are smeared by 0.1 eV, and their lifetimes, which would smooth peaks and dips, are left out.", "A reflectance is a flat surface's at normal incidence, and the colour is that of its mirror reflection in daylight. They and ε are means over polarisations. The film is free-standing and has that mean ε, and the sunlight is AM1.5G. The sphere is far smaller than the wavelength, and a value for a range is a mean over photon energy.", "The lowest plasmon is taken as the first energy at which ε₁ rises through zero with an ε₂ under 2, or under 5 if that zero is sharp. The strongest peak of energy loss can lie far higher. Over 8 eV ε₁ often grazes zero, so the plasmon can be many eV wide, and another zero could have counted. Its energy hasn't been tested against measurement."], "values": {"unscreened_plasma_energy_of_free_electrons_eV": 3.19, "least_unscreened_plasma_energy_over_polarisations_eV": 2.84, "polarisation_of_plasmon_and_onset": "across c", "lowest_plasmon_eV": 16.57, "interband_onset_eV": null, "reflectance_percent": {"450 nm": 48, "550 nm": 50, "633 nm": 52, "650 nm": 53}, "permittivity_at_633_nm": {"ε1": 0.95, "ε2": 19}, "interband_ε2": {"0.5 eV": 67, "0.75 eV": 44, "1 eV": 34, "1.25 eV": 28, "1.5 eV": 26, "2 eV": 18, "3 eV": 15, "5 eV": 13}, "colour_CIELAB": {"L*": 76, "a*": 0, "b*": 2, "C*": 2}, "sunlight_absorbed_by_an_opaque_piece_percent": 44, "daylight_through_a_10_nm_film_percent": 25, "width_of_hyperbolic_range_eV": 0.0, "absorption_of_a_small_sphere_in_water_um2_per_um3": {"400 to 700 nm": 15, "700 to 1350 nm": 5.2}, "mean_interband_ε2_from_800_to_2500_nm": 37}, "structure": {"cell": {"a": 6.273, "c": 3.997}, "sites": [["Ti", "4j", 0.1966, 0.3763, 0], ["Ga", "1a", 0, 0, 0], ["Ga", "1d", 0.5, 0.5, 0.5], ["Al", "4k", 0.1019, 0.6879, 0.5]], "relaxed_in": "r²SCAN", "starting_structure": "a calculated one from the Open Quantum Materials Database"}, "ground_state": {"method": "r²SCAN", "program": "dft", "energy_above_hull_meV_per_atom": 15, "magnetic_order": "none"}, "notes_on_the_results": {"notes": ["The free electrons' plasma energy is 3.19 eV (3.3 across c and 2.8 along c). The plasmon is given for light polarised across c, where the crystal conducts best. That polarisation's ε₁ first rises through zero at 1.12 eV, but with an ε₂ of 31 that is too damped to count as a plasmon. The lowest zero that is sharp, or has little loss, is the plasmon at 16.57 eV.", "Up to 8 eV, the mean ε₂ of the transitions between bands has a local peak of 15 at 5.4 eV. For light polarised across c, the ε₂ of the transitions between bands is already over 1 at 0.3 eV, the lowest energy that is looked at, so no onset is given. A clear window, in which it stays under 1 just above the plasmon, is looked for only where the plasmon lies under 5 eV.", "At 633 nm, depending on the polarisation, it reflects 53% across c and 50% along c, a contrast of 2 points by the unrounded values.", "The absorption of a small sphere of it in water has no strong, clear peak between 0.5 and 5 eV, but rises to 36 μm² per μm³ by 5 eV. The sphere's plasmon needs ε₁ near −3.5 and a small ε₂.", "From 0.41 eV to 1.05 eV, ε₁ is negative for one polarisation and positive for another, and that is the widest of several such stretches. But to count as hyperbolic it has to be larger in size than ε₂ in both, and no such range is 0.05 eV wide. Within that stretch it comes nearest at 0.80 eV, where ε is −7.8 + 43i across c and 6.6 + 46i along c."]}, "run_times": {"this_property": ["r²SCAN single point with independent-particle optics (10 atoms, 350 k-points, 175-point k-mesh for the optics, 112 bands, k·p interpolation between the k-points): 50 s on 4 vCPUs (AMD EPYC)."]}}